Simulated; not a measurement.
{"formula": "Ca3CuON2", "space_group": "P4/mmm", "property": "magnetic ground state among collinear orders", "method": {"name": "r²SCAN", "program": "dft", "known_error": "On metals with no moment on V to Ni or in an f shell in our tests, it told rightly whether a magnet has a net moment or is an antiferromagnet in 4 of 7, gave moments to 7 of 18 that have no magnetic order, and made weak magnets' moments several times too large. Its competing phases and elements may have used any of our builds. Put on one zero, their energies agreed within 0.13 meV per atom in nine of ten, but about one magnetic run in fifty ended in another state."}, "notes": ["The moments are spins alone, and a site's is that within a sphere whose radius is about 0.4 of its atom's shortest bond.", "r²SCAN can give a metal moments that are too large, or that the real one lacks, and can choose the wrong order."], "caution": "Some of these results are doubtful; see the notes after them.", "structure": {"cell": {"a": 3.492, "c": 8.535}, "sites": [["Ca", "1a", 0, 0, 0], ["Ca", "2h", 0.5, 0.5, 0.2735], ["Cu", "1b", 0, 0, 0.5], ["O", "1c", 0.5, 0.5, 0], ["N", "2g", 0, 0, 0.2898]], "relaxed_in": "r²SCAN", "starting_structure": "a calculated one, made by putting other elements into a structure from the Materials Project or the Crystallography Open Database and relaxing it with the learned potential PET-OMat"}, "values": {"magnetic_order": "antiferromagnetic", "kind_of_order_is_decided_in_this_method": true, "net_moment_μB_per_formula_unit": 0.0, "site_moments_μB": {"Cu": [0.23, -0.23], "N": [0.21, -0.21]}, "list_of_orders": [{"order": "the ground state's order (spins opposed in all of the Cu–Cu pairs at 3.50 Å and none at 8.52 Å)", "energy_meV_per_magnetic_atom": -9.0}, {"order": "spins opposed in all of the Cu–Cu pairs at 3.50 Å and all at 8.52 Å", "energy_meV_per_magnetic_atom": -7.2}, {"order": "parallel spins", "energy_meV_per_magnetic_atom": 0}, {"order": "spins opposed in none of the Cu–Cu pairs at 3.50 Å and all at 8.52 Å", "energy_meV_per_magnetic_atom": 4.2}]}, "ground_state": {"method": "r²SCAN", "program": "dft", "energy_above_hull_meV_per_atom": 28}, "notes_on_the_results": {"notes": ["By their coarse meshes of k-points, the list's energies can be several meV off.", "Spins are opposed in all of the Cu–Cu pairs at 3.49 Å and in none at 4.94 Å. The spins form alternating (110) layers, 2.5 Å apart.", "This is the lowest state found from 11 collinear starts. The list's distances and energies, per Cu, are from rougher runs with fewer k-points, on the structure relaxed from parallel spins. With the two compared states relaxed and with the full k-points, this state lies 7.6 meV per Cu below parallel spins. The list leaves out further states, from +17.2 up."]}}